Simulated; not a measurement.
{"formula": "ZnGa2SeS3", "space_group": "P1", "property": "orbital make-up of the electronic states", "method": {"name": "r²SCAN, with Löwdin's projections of the states", "program": "our DFT code", "known_error": "In our tests on 61 crystals, our DFT code and VASP agreed within 0.05 eV on a centre and 1 point on a share nine times in ten, but another choice of orbitals often changes a share by 10 to 60% of itself, and typically moves a centre by 0.1 eV, or by 0.3 for an early metal's d and 0.7 for a metal's p."}, "notes": ["Our DFT code projects the states on free atoms' orbitals, made orthogonal by Löwdin's method, and our own script averages over energy, so counts and shares are approximate.", "A shell's centre is the mean energy of the middle 80% of its filled states, over all its element's atoms, and its marks are the means around their 10% and 90% points. Its count includes its share of the bonds, so a formally empty shell has one too.", "In our tests against measurement (in arXiv:1505.05245 and arXiv:2007.11150), r²SCAN put the d states of Zn and Cd 1.6 to 3.2 eV too high.", "Energies are from the valence-band top, and states are counted down to −17 eV. A shell may have gaps between its marks, so its centre is a mean and needn't be a level. Weight in a distant band can pull a mark far out, and the centre too.", "The shares of the highest filled and the lowest empty state are means over any states that are degenerate with them. Those within 0.3 eV can differ, since a flatter band nearby can outweigh that state.", "These states are calculated without spin–orbit coupling, which would split Se 4p.", "The remaining notes are on the crystal's structure and ground state.", "The gap in r²SCAN is typically 20 to 30% too narrow, by our tests."], "caution": "Some of these results are doubtful; see the notes after them.", "values": {"filled_shells": {"Zn 3d": {"electrons_per_atom": 10.0, "centre_eV": -6.17, "lower_mark_eV": -6.5, "upper_mark_eV": -5.4}, "Ga 4s": {"electrons_per_atom": 1.0, "centre_eV": -7.41, "lower_mark_eV": -13.3, "upper_mark_eV": -4.2}, "Ga 4p": {"electrons_per_atom": 1.7, "centre_eV": null, "lower_mark_eV": null, "upper_mark_eV": -1.7}, "Se 4p": {"electrons_per_atom": 4.6, "centre_eV": -2.07, "lower_mark_eV": -5.3, "upper_mark_eV": -0.4}, "S 3p": {"electrons_per_atom": 4.7, "centre_eV": -2.49, "lower_mark_eV": -5.7, "upper_mark_eV": -0.6}}, "shares_within_0.3_eV_of_the_valence_band_top_percent": {"S 3p": 55, "Se 4p": 38, "Ga 4p": 2, "Zn 3d": 2, "the rest": 4}, "shares_within_0.3_eV_of_the_conduction_band_bottom_percent": {"Ga 4s": 32, "S 3p": 16, "Se 4p": 7, "Ga 4p": 2, "the rest": 43}, "shares_of_the_highest_filled_state_percent": {"S 3p": 53, "Se 4p": 40, "Zn 3d": 2, "Ga 4p": 2, "the rest": 3}, "shares_of_the_lowest_empty_state_percent": {"Ga 4s": 33, "S 3p": 13, "Se 4p": 6, "the rest": 47}}, "structure": {"cell": {"a": 5.367, "b": 5.395, "c": 6.439, "alpha": 113.85, "beta": 113.92, "gamma": 90.7}, "sites": [["Zn", "1a", 0, 0, 0], ["Ga", "1a", 0.5099, 0.4934, 0.0032], ["Ga", "1a", 0.7643, 0.2554, 0.5097], ["Se", "1a", 0.3805, 0.8648, 0.2775], ["S", "1a", 0.1361, 0.1239, 0.7465], ["S", "1a", 0.6237, 0.6164, 0.7463], ["S", "1a", 0.8846, 0.3821, 0.2589]], "relaxed_in": "r²SCAN", "starting_structure": "a calculated one from the Open Quantum Materials Database"}, "ground_state": {"method": "r²SCAN", "program": "our DFT code", "energy_above_hull_meV_per_atom": 4, "magnetic_order": "none"}, "notes_on_the_results": {"notes": ["Part of Ga 4p lies far down, among the s bands, which pull its lower mark down to −12.7 eV, and can pull its centre too, which comes out at −5.93 eV, so neither is given as a value.", "The rest of the states lies in shells that aren't named, such as most elements' outer s, or in no orbital, as between the atoms. At the conduction-band bottom it is so large that the named shells are a poor description. Most metals' empty p shells aren't projected on, so their neighbours' counts and shares take in part of that weight."]}, "run_times": {"this_property": ["Our DFT code, r²SCAN single point with density of states (7 atoms, 150 k-points, 1,584-point k-mesh for the density of states): 49 s on 16 vCPUs (AMD EPYC)."]}}